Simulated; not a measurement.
{"formula": "AgOs(PO4)2", "space_group": "C2/m", "property": "effective masses", "method": {"name": "r²SCAN without spin–orbit coupling or phonons, as the bare bands' conductivity masses, averaged over each edge's carriers at 300 K", "program": "The DFT code and BoltzTraP2 26.3.1"}, "notes": ["A carrier's mass is the harmonic mean over directions.", "The distance to the next band is the least at one k-point, among the states within 0.1 eV of the edge.", "The masses are averaged over magnetic domains.", "Spin–orbit coupling on its heavy atoms can change the masses markedly.", "The moments are held in their order, which a real crystal may have lost at 300 K. Another order, even of nearly the same energy, can halve or double a heavy mass.", "The remaining notes are on the crystal's structure and ground state.", "The magnetic orders were compared without spin–orbit coupling, which is strong on Os, and can change which is lowest.", "r²SCAN can choose the wrong magnetic order, or give one to a crystal that really has none."], "caution": "Some of these results are doubtful; see the notes after them.", "values": {"electron_mass_mₑ": 14, "electron_masses_by_direction_mₑ": {"at 4° from a": 8.2, "along b": 15, "at 4° from the normal to the ab plane": 35}, "electron_density_of_states_mass_mₑ": 12, "effective_density_of_conduction_states_at_300_K_per_cm3": 1e+21, "distance_to_the_next_conduction_band_of_its_spin_eV": 0.14, "hole_mass_mₑ": 6.8, "hole_masses_by_direction_mₑ": {"at 6° from the normal to the ab plane": 3.6, "along b": 8.0, "at 6° from a": 25}, "hole_density_of_states_mass_mₑ": 9.9, "effective_density_of_valence_states_at_300_K_per_cm3": 7.8e+20, "distance_to_the_next_valence_band_of_its_spin_eV": 0.01}, "structure": {"cell": {"a": 8.121, "b": 5.203, "c": 7.632, "beta": 94.47}, "sites": [["Ag", "2a", 0, 0, 0], ["Os", "2c", 0, 0, 0.5], ["P", "4i", 0.3394, 0, 0.2913], ["O", "4i", 0.2285, 0, 0.4482], ["O", "4i", 0.254, 0, 0.1129], ["O", "8j", 0.0454, 0.2602, 0.6818]], "relaxed_in": "r²SCAN", "starting_structure": "a calculated one from the Alexandria database"}, "ground_state": {"method": "r²SCAN", "program": "dft", "energy_above_hull_meV_per_atom": 26, "magnetic_order": "antiferromagnetic"}, "notes_on_the_results": {"notes": ["The gap of these bands, 0.69 eV, is well under HSE06's, 1.60, so their edges may be other states than the real ones, or have other shapes.", "The magnetic cell is twice as large as the crystal's primitive cell. That folds the bands, so the next band can be the same one, brought from another wavevector.", "The remaining notes are on the crystal's structure and ground state.", "In its magnetic order, a distortion strains the crystal by up to 0.5% and shifts atoms by up to 0.07 Å, which is averaged out in the structure that is given.", "Without a U, the gap in r²SCAN of a compound with moments on an open d shell can be several times too narrow."], "on_the_method": {"known_error": "We have no test on magnets or on bands as narrow as its electrons' and holes', whose masses depend strongly on the functional, and whose real carriers often hop as small polarons."}}, "run_times": {"this_property": ["r²SCAN single point with band energies, 6 runs (24 atoms, 128 k-points, spin-polarised): from 58 s (bands at 101 k-points) to 96 s (bands at 304 k-points) on 16 vCPUs (Intel Xeon), summing to 7.7 min.", "BoltzTraP2, band interpolation and Boltzmann transport (24 atoms, 12 bands, 444 irreducible k-points): 10 s on 4 vCPUs (AMD EPYC).", "Together these used 2.1 vCPU-hours."]}}